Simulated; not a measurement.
{"formula": "Ir8PdZnB6", "space_group": "Pmmm", "property": "plasma frequency and Fermi velocity", "method": {"name": "r²SCAN", "program": "The DFT code and BoltzTraP2 26.3.1", "known_error": "In our tests on 28 metals, its plasma frequencies missed the measured ones by 13% in the median and were mostly too high, most of all in the magnets Fe and FeSn, at 1.7 and 2.6 times the measured."}, "notes": ["BoltzTraP2 interpolated the bands from 568 irreducible k-points. The sums over the Fermi surface are at 300 K, without spin–orbit coupling. The plasma frequency is Drude's, unscreened. All electrons are taken to have one mean free path λ, which isn't calculated. Correlations that make electrons heavier are left out."], "values": {"plasma_frequency_eV": 5.26, "rms_fermi_velocity_1e5_m_per_s": 5.65, "resistivity_times_mean_free_path_1e-16_ohm_m2": 10.7, "lowest_plasma_frequency_eV": 2.4, "highest_plasma_frequency_eV": 6.4, "resistivity_times_mean_free_path_along_best_axis_1e-16_ohm_m2": 7.43, "resistivity_times_mean_free_path_along_worst_axis_1e-16_ohm_m2": 56.1}, "structure": {"cell": {"a": 2.789, "b": 2.824, "c": 23.534}, "sites": [["Ir", "2q", 0, 0, 0.3053], ["Ir", "2r", 0, 0.5, 0.4169], ["Ir", "2s", 0.5, 0, 0.1957], ["Ir", "2t", 0.5, 0.5, 0.0876], ["Pd", "1a", 0, 0, 0], ["Zn", "1d", 0.5, 0, 0.5], ["B", "2q", 0, 0, 0.1264], ["B", "2s", 0.5, 0, 0.3794], ["B", "2t", 0.5, 0.5, 0.2624]], "relaxed_in": "r²SCAN", "starting_structure": "a calculated one, made by putting other elements into a structure from the Materials Project or the Crystallography Open Database and relaxing it with the learned potential PET-OMat"}, "ground_state": {"method": "r²SCAN", "program": "dft", "energy_above_hull_meV_per_atom": 49, "magnetic_order": "none"}, "notes_on_the_results": {"notes": ["The plasma frequency is 6.40 eV along b, 6.04 along a and 2.40 along c, with a root mean square of 5.26. On their own k-mesh, these sums have 0.38 states per eV and atom at the Fermi level.", "The resistivity times λ is 7.43 × 10⁻¹⁶ Ω m² along b, 7.87 along a and 56.1 along c, with a harmonic mean of 10.7."]}, "run_times": {"this_property": ["r²SCAN single point with band energies, 5 runs (16 atoms, 224 k-points): from 15 s (bands at 108 k-points) to 39 s (bands at 320 k-points) on 16 vCPUs (AMD EPYC), summing to 2.1 min.", "BoltzTraP2, band interpolation and Boltzmann transport, 3 runs (16 atoms, 16 bands): from 9 s (108 irreducible k-points) to 9 s (568 irreducible k-points) on 4 vCPUs (AMD EPYC), summing to 27 s.", "Together these used 36 vCPU-minutes."]}}